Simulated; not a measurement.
{"formula": "PtSnO4", "space_group": "P2/m", "property": "large polarons", "method": {"name": "r²SCAN, by Fröhlich's model and Feynman's solution of it, from the band masses, the Born charges and the vibrations at Γ", "program": "dft", "known_error": "In our tests on six simple semiconductors and halides, the electrons' coupling lay within 20% of the value that follows from measurements in five (listed by Devreese, arXiv:cond-mat/0004497) and was half of it in CuCl (whose measured phonon we took from memory), and holes, edges of d or f bands and compounds of Pb, Bi or Po weren't tested."}, "notes": ["Spin–orbit coupling is left out. Where an edge is made of the levels of Pt or Sn, other than s levels, it can change that carrier's mass severalfold, and the other values change with the mass.", "Masses are in electron masses, at the polar phonons' energy from each band edge, and α is the Fröhlich coupling. The model leaves out short-range forces, which can trap a carrier whatever its α.", "Here k is in the reciprocal vectors of the cell that is given."], "caution": "Some of these results are doubtful; see the notes after them.", "values": {"electron_frohlich_coupling": 0.681, "electron_polaron_binding_meV": 44, "electron_polaron_mass_m_e": 0.54, "hole_frohlich_coupling": null, "hole_polaron_binding_meV": null, "hole_polaron_mass_m_e": null, "mean_longitudinal_polar_phonon_meV": 64}, "structure": {"cell": {"a": 4.622, "b": 3.197, "c": 4.666, "beta": 90.5}, "sites": [["Pt", "1a", 0, 0, 0], ["Sn", "1h", 0.5, 0.5, 0.5], ["O", "2m", 0.2951, 0, 0.3141], ["O", "2n", 0.1977, 0.5, 0.8252]], "relaxed_in": "r²SCAN", "starting_structure": "a calculated one from the Open Quantum Materials Database"}, "ground_state": {"method": "r²SCAN", "program": "dft", "energy_above_hull_meV_per_atom": 27, "magnetic_order": "none"}, "notes_on_the_results": {"notes": ["ε∞ is 6.54 and ε₀ is 11.2, and 1/ε∞ − 1/ε₀, as a mean over directions, is 0.0645. The longitudinal polar modes that screen most lie between 31 and 92 meV.", "Electrons, at the zone-boundary point k = (0.5, 0, −0.5): the conductivity mass is 0.47, and α uses ⟨√m⟩² = 0.50. Summed over the polar modes, α is 0.68, and with a mean phonon of 64 meV the length √(ħ/2mω) is 11.0 Å. The polaron is bound by 43.9 meV, and its mass is 0.54.", "Holes, at the zone-boundary point k = (0, 0.5, 0): the conductivity mass is 1.6, and α uses ⟨√m⟩² = 1.6. Summed over the polar modes, α is 1.26, and with a mean phonon of 64 meV the length √(ħ/2mω) is 6.0 Å. The polaron is bound by 81.7 meV, and its mass is 2.0. None of these numbers for the holes counts as a value, since in r²SCAN another valley at a point near k = (0.42, 0, 0.44), or a flat stretch of the band, lies within 0.05 eV of their edge, and the model leaves that out.", "With so narrow a calculated gap, ε∞ and a light band's mass can be far off, and the polarons' values with them.", "The remaining notes are on the crystal's structure and ground state.", "In r²SCAN, a gap as narrow as this crystal's is often half the real one, or less."]}, "run_times": {"this_property": ["r²SCAN DFPT Γ-point phonons, permittivity and Born charges with their ground state (6 atoms, 512 k-points, 2,352-point k-mesh for the density and further k-points of its own for the field's response): 78 s on 16 vCPUs (Intel Xeon).", "r²SCAN single point with band energies, 5 runs (6 atoms, 300 k-points): from 4 s to 7 s (both of those: bands at 15 k-points) on 4 vCPUs (Intel Xeon), summing to 30 s.", "Together these used 23 vCPU-minutes."]}}